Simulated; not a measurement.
{"material": "amorphous Sn₆₇Si₂₀Mg₁₃ oxide", "family": "amorphous oxide semiconductors", "design": {"base": "Sn", "second": "Si", "second_percent": 20, "third": "Mg", "third_percent": 13, "fourth": null, "fourth_percent": 0}, "nominal_atomic_percent": {"Mg": 4.53, "O": 65.16, "Si": 6.97, "Sn": 23.34}, "method": "One cell of this glass, which learned potentials quenched from the melt and DFT then relaxed. One cell's values scatter about the glass's. Springs kept the hot anions from pairing. So fast a quench leaves more disorder than a real glass has, and the composition may really crystallise or unmix. VASP then calculated the cells in r²SCAN+rVV10 at one k-point, without spin. A cell counts as relaxed if no force is over 0.15 eV/Å. A learned potential proposes how the ions follow a strain or a field, and directions in which it slides are pinned. That can leave one cell's modulus a fifth too high. The moduli are Voigt's averages, an upper bound. Neighbours are counted within 1.32 times the cation's usual distance to its three nearest anions, and their means are over the cations. The mean bond length averages each kind of bond's median. The formation energy is from the elements' crystals and molecules, whose runs had their own cutoff and k-meshes, with no correction. The electrons' responses are plain r²SCAN's. The spectrum is of independent electrons on a finer mesh, with the empty bands raised by HSE06's shift. Tauc's line is fitted where α is 30,000 to 200,000 per cm, and no gap is given where it ends well below the cells' lowest transitions. The index is at 633 nm, from ε∞ in a finite field, with that spectrum's dispersion.", "check_against_measurements": {"summary": "Against measurements on dense films and bulk glasses of oxides and oxynitrides, this method's mean error, and its root-mean-square error in a change, were: density 1% low and 5% (45 cases); Young's modulus 18% low and 21% (29 cases); index 1% high and 3% (34 cases); dielectric constant κ 3% low and 37% (76 cases); Tauc gap 13% low and 23% (31 cases, and 1 with no value). Over amorphous materials of all sorts, they were 1% high and 2% for 50 bond lengths, and 1% high and 13% for 53 coordination numbers. No formation energy or thermal conductivity was compared.", "properties": {"density": {"bar": "met", "least_change_taken_as_resolved": "12%"}, "Young's modulus": {"bar": "missed, with an error in a change of 21% (23% among films), against a bar of 11% and 64% for predicting no change", "least_change_taken_as_resolved": "26%"}, "refractive index": {"bar": "missed, with an error in a change of 4.1% among films, against a bar of 3.5% and 19% for predicting no change", "least_change_taken_as_resolved": "7%"}, "dielectric constant κ": {"bar": "missed, with an error in a change of 37% (45% among films), against a bar of 15% and 90% for predicting no change", "least_change_taken_as_resolved": "57%"}, "mean bond length": {"bar": "missed, with an error in a change of 2.7% among films, against a bar of 2% and 22% for predicting no change", "least_change_taken_as_resolved": "4%"}, "mean coordination number": {"bar": "missed, with an error in a change of 13% (15% among films), against a bar of 10% and 69% for predicting no change", "least_change_taken_as_resolved": "17%"}}}, "atoms_in_the_cell": {"Mg": 4, "O": 66, "Si": 7, "Sn": 24}, "density_g_per_cm3": 5.332, "youngs_modulus_gpa": 93.893, "mean_coordination": 5.286, "mean_bond_length_angstrom": 1.99, "formation_energy_ev_per_atom": -2.051, "static_dielectric_constant": 11.558, "refractive_index": 1.893, "tauc_gap_ev": 2.869, "bulk_modulus_gpa": 77.048, "shear_modulus_gpa": 36.199, "electronic_dielectric_constant": 3.454, "hse06_gap_between_levels_at_gamma_ev": 2.78, "failures": [], "structure_from_the_learned_potential": {"cubic_cell_side_angstrom": 10.969, "positions_angstrom": {"Mg": [[4.889, 5.175, 3.872], [6.04, 7.822, 5.068], [0.532, 3.852, 9.403], [7.726, 5.337, 3.38]], "O": [[9.743, 7.58, 10.494], [8.583, 3.592, 3.526], [6.589, 7.688, 3.137], [5.736, 3.204, 2.903], [2.945, 7.323, 7.943], [4.873, 10.527, 2.12], [4.249, 6.915, 4.782], [0.203, 0.244, 9.859], [3.401, 4.219, 1.104], [8.352, 0.61, 7.101], [0.38, 7.969, 2.256], [2.292, 6.816, 1.2], [4.259, 1.118, 5.364], [2.191, 1.407, 8.643], [7.336, 6.505, 10.411], [2.554, 4.289, 8.946], [5.511, 4.333, 9.961], [8.437, 9.592, 3.599], [1.618, 8.692, 10.111], [1.801, 7.944, 5.667], [0.153, 5.267, 2.01], [0.766, 5.57, 10.303], [3.869, 3.938, 5.056], [5.717, 0.183, 7.302], [8.739, 9.861, 9.186], [7.333, 0.47, 1.823], [1.421, 2.882, 3.014], [4.583, 1.992, 0.417], [6.992, 9.035, 0.905], [6.455, 10.852, 10.029], [1.936, 2.676, 6.399], [4.549, 2.509, 7.485], [7.433, 5.83, 7.629], [10.968, 0.897, 6.443], [3.878, 9.034, 0.366], [5.666, 8.218, 8.567], [9.581, 4.064, 10.431], [7.514, 3.043, 0.902], [4.03, 10.459, 9.23], [2.896, 8.762, 3.391], [1.269, 2.542, 10.803], [8.619, 6.164, 1.845], [3.54, 1.521, 2.916], [9.785, 10.004, 0.984], [6.628, 5.705, 5.016], [0.286, 7.115, 7.741], [10.661, 3.306, 5.276], [10.801, 9.779, 7.684], [1.983, 0.312, 4.638], [1.242, 10.48, 2.168], [9.913, 2.316, 1.455], [5.433, 9.687, 4.501], [10.512, 9.592, 4.899], [1.959, 6.266, 3.706], [10.65, 2.743, 8.014], [7.158, 1.031, 4.646], [5.855, 5.5, 1.992], [5.091, 5.278, 7.234], [2.811, 10.009, 6.948], [2.56, 0.469, 0.249], [4.252, 6.666, 10.128], [1.938, 5.433, 6.467], [9.74, 0.885, 3.747], [7.515, 9.099, 6.309], [8.818, 1.482, 10.134], [7.012, 3.473, 6.313]], "Si": [[1.702, 6.909, 7.024], [8.982, 2.751, 0.213], [1.122, 6.498, 2.351], [2.809, 7.472, 4.408], [0.291, 2.507, 6.515], [1.555, 1.079, 10.061], [6.605, 5.023, 6.511]], "Sn": [[6.595, 9.7, 2.812], [6.922, 9.78, 8.139], [6.92, 7.061, 1.238], [2.0, 8.944, 1.178], [8.662, 10.566, 5.349], [4.698, 10.959, 0.133], [5.548, 3.779, 0.867], [2.751, 2.368, 4.545], [10.811, 8.44, 9.151], [6.05, 1.795, 6.166], [1.07, 10.109, 6.058], [8.176, 10.577, 0.095], [10.416, 2.773, 3.356], [3.76, 10.599, 3.848], [2.653, 2.326, 1.327], [9.97, 5.833, 0.386], [3.372, 4.187, 7.107], [3.671, 8.488, 9.325], [5.997, 6.066, 9.067], [2.742, 5.457, 10.589], [9.903, 0.655, 8.38], [7.388, 2.125, 2.901], [10.382, 10.03, 2.842], [3.705, 0.659, 7.607]]}}, "structure_relaxed_by_dft": {"cubic_cell_side_angstrom": 10.935, "positions_angstrom": {"Mg": [[4.924, 5.155, 3.828], [6.019, 7.804, 5.096], [0.516, 3.843, 9.364], [7.944, 5.469, 3.562]], "O": [[9.732, 7.583, 10.522], [8.558, 3.611, 3.519], [6.628, 7.629, 3.183], [5.693, 3.27, 2.884], [2.87, 7.264, 7.949], [4.864, 10.461, 2.117], [4.246, 6.876, 4.793], [0.163, 0.218, 9.855], [3.342, 4.178, 1.063], [8.313, 0.619, 7.092], [0.364, 7.959, 2.294], [2.254, 6.8, 1.191], [4.264, 1.126, 5.336], [2.129, 1.323, 8.571], [7.329, 6.496, 10.388], [2.535, 4.261, 8.916], [5.523, 4.298, 9.875], [8.437, 9.569, 3.59], [1.611, 8.68, 10.072], [1.779, 7.901, 5.657], [0.104, 5.255, 2.031], [0.735, 5.55, 10.274], [3.875, 3.941, 5.035], [5.711, 0.175, 7.275], [8.736, 9.792, 9.159], [7.308, 0.483, 1.831], [1.418, 2.859, 2.982], [4.578, 1.974, 0.404], [6.989, 8.985, 0.931], [6.454, 10.779, 9.998], [1.943, 2.649, 6.368], [4.538, 2.508, 7.477], [7.439, 5.819, 7.627], [10.91, 0.902, 6.393], [3.889, 8.982, 0.352], [5.644, 8.182, 8.5], [9.519, 4.049, 10.369], [7.453, 3.049, 0.884], [4.034, 10.429, 9.19], [2.894, 8.719, 3.393], [1.25, 2.511, 10.744], [8.543, 6.102, 1.839], [3.558, 1.516, 2.893], [9.786, 9.987, 0.995], [6.645, 5.701, 5.024], [0.209, 7.093, 7.711], [10.648, 3.336, 5.239], [10.803, 9.775, 7.665], [1.981, 0.316, 4.621], [1.285, 10.463, 2.168], [9.845, 2.312, 1.447], [5.422, 9.654, 4.51], [10.493, 9.531, 4.899], [1.951, 6.228, 3.696], [10.611, 2.742, 7.976], [7.154, 1.063, 4.618], [5.6, 5.566, 1.872], [5.085, 5.273, 7.214], [2.856, 9.958, 6.886], [2.56, 0.446, 0.228], [4.232, 6.642, 10.078], [1.878, 5.386, 6.458], [9.771, 0.881, 3.756], [7.531, 9.078, 6.278], [8.77, 1.469, 10.087], [7.012, 3.461, 6.313]], "Si": [[1.633, 6.867, 7.005], [8.918, 2.741, 0.194], [1.095, 6.481, 2.357], [2.803, 7.426, 4.41], [0.294, 2.51, 6.476], [1.528, 1.04, 10.019], [6.604, 5.012, 6.513]], "Sn": [[6.595, 9.661, 2.829], [6.923, 9.74, 8.105], [6.84, 7.009, 1.259], [2.011, 8.918, 1.165], [8.674, 10.57, 5.324], [4.706, 10.909, 0.132], [5.488, 3.79, 0.827], [2.759, 2.371, 4.515], [10.75, 8.434, 9.132], [6.046, 1.791, 6.154], [1.084, 10.076, 6.041], [8.166, 10.523, 0.114], [10.382, 2.775, 3.33], [3.752, 10.559, 3.838], [2.632, 2.288, 1.307], [9.901, 5.805, 0.379], [3.361, 4.185, 7.082], [3.653, 8.463, 9.269], [5.987, 6.061, 9.044], [2.712, 5.449, 10.544], [9.877, 0.676, 8.351], [7.33, 2.173, 2.869], [10.392, 9.988, 2.849], [3.705, 0.657, 7.574]]}}, "run_times": ["melt and quench on the learned potential PET-MAD-S 1.6 (with VASP's single points, to correct its pressure), 6 runs (98 to 103 atoms): 1,680 to 4,875 s each on 16 vCPUs (AMD EPYC, Intel Xeon).", "r²SCAN+rVV10 relaxation in VASP, 6 runs (98 to 103 atoms): 300 to 751 s each on 16 vCPUs (AMD EPYC, Intel Xeon).", "r²SCAN response to a field in VASP, 4 runs (98 to 101 atoms): 1,295 to 2,296 s each on 16 vCPUs (AMD EPYC, Intel Xeon).", "r²SCAN+rVV10 force constants in VASP, 4 runs (98 to 101 atoms): 768 to 852 s each on 16 vCPUs (AMD EPYC).", "r²SCAN+rVV10 elastic constants in VASP, 6 runs (98 to 103 atoms): 852 to 1,783 s each on 16 vCPUs (AMD EPYC, Intel Xeon).", "HSE06 levels in VASP, 4 runs (98 to 101 atoms): 150 to 380 s each on 16 vCPUs (AMD EPYC, Intel Xeon).", "r²SCAN optical spectrum in VASP, 4 runs (98 to 101 atoms): 1,313 to 1,948 s each on 16 vCPUs (AMD EPYC, Intel Xeon).", "r²SCAN response to a field in VASP (again, by damped steps, as the Born charges had missed their sum rule) (101 atoms): 5,151 s on 16 vCPUs (AMD EPYC)."]}